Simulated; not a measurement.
{"material": "amorphous SiO₂/largely crystalline HfO₂ with an oxide layer of Bi, at 10.9×10¹⁴ cations/cm²", "family": "thinner and thicker dipole layers between amorphous silica and largely crystalline hafnia", "design": {"dopant": "Bi", "codopant": null, "share": 50, "cations": 12}, "added_cations_1e14_per_cm2": {"Bi": 10.88}, "method": "Learned potentials made this structure. NEP89 quenched the two films, and PET-MAD relaxed them, and then, with every mass set to 25 u, melted the middle of the stack at 5000 K, held it at 3200 K for 4.5 ps, cooled it to 1400 K in 9 ps and then to 100 K, and relaxed it. r²SCAN at 500 eV (PAW, Γ point, dipole correction) then relaxed it for up to 12 steps, towards 0.12 eV/Å. Atoms tagged 0 stayed where the potentials put them, and those tagged 2 moved as one body. The undoped stacks' and crystalline oxides' values were calculated beforehand in the DFT code, with the same PAW files. A threshold shift is the vacuum step of a blank, which is the same stack with a layer of HfO₂, less this stack's. The blank's layer has as many cations as this one. What HSE06 adds to the blank is taken from a blank with eight. No cell was tested for whether bonds still join the silica to the hafnia.", "check_against_measurements": "At this dose the method failed its check. With La, Al and Y, mean shifts from the blank were 0.37 V off, where predicting no shift gives 0.29, though the three came out in the measured order. From the stack with no layer, which wasn't the check's zero, they were 0.20 V off. The measured values were interpolated or scaled from other doses, and the other elements and quantities are unchecked at this one. No measured shift was compared for Bi.", "limits": "There is no silicon channel, gate metal or fixed charge, and the layer was put at the interface by hand. The potentials have no explicit long-range electrostatics. PET-MAD's energies favour large dipoles more than r²SCAN's do, so it probably exaggerates differences between layers. The slab's free faces can set its gap. The melt's height is fixed by an assumed volume for each oxide, which the added thickness mostly repeats.", "note": "This is one small glass. Its step scatters from glass to glass by 0.6 to 1.2 V, depending on the layer, so only the mean of many is a prediction. A state's shares are as the DFT code divides it among the atoms, and another division would give other shares.", "zero_of_the_shifts": "The blank only adds HfO₂ to HfO₂, which should shift nothing, yet its vacuum step lies 0.41 ± 0.05 V from that of the stack with no layer, for an unknown cause. So the zero of these shifts is unsure by about that much, and those from the blank were mostly more negative than the measured ones.", "threshold_shift_of_all_cells_V": {"mean": -0.987, "standard_error": 0.062, "cells": 127, "mean_from_the_stack_with_no_layer": -0.577}, "r2SCAN": {"vacuum_step_hafnia_less_silica_eV": -1.57, "slab_gap_eV": 2.99, "highest_filled_state_shares": {"O": 0.79, "Si": 0.0, "Hf": 0.04, "Bi": 0.17}, "lowest_empty_state_shares": {"O": 0.48, "Si": 0.02, "Hf": 0.02, "Bi": 0.48}, "threshold_shift_V": 0.132, "largest_force_left_eV_per_angstrom": 0.085, "dopants": {"Bi": {"effective_coordination_number": 4.17, "oxygen_bond_angstrom": 2.234, "share_of_its_oxygens_on_Si": 0.26, "share_of_its_oxygens_on_Hf": 0.6}}, "Si_O_Si_bridges": 43, "oxygens_on_one_Si": 10, "O_O_bonds": 0}, "structure_from_the_learned_potentials": {"cell_angstrom": [10.5, 10.5, 31.0], "elements": "O Si Si O O Si Si O O Si O O O O O O Si Si O O O O O Si O O O O O Si O O Si Si Si O O O O O Si O Si O O Si O Si O O O O O O Si Si Si O Si O Si O O O O O Si Si Si O O O O O Hf O O O O O Hf O Hf O Hf O O O O Hf O O O O O Hf O Hf Hf O Hf O O Hf Hf O O O O Hf O O Hf O O Hf Hf O Hf Hf O Hf Hf O O O Hf O O O O Hf O Hf O O Hf Hf O O O O O O Bi Bi Bi O Bi O Bi Bi Bi O Bi O O O O O Bi Bi O O Bi O O O O O O Bi O O", "tags": "100010010110110111110011000011111010011100101100100110011100101100100111222212212121221211222221122221211212112212211212111111212112211222111111111111111111111111111111111111", "positions_angstrom": [[0.274, 4.064, 10.135], [0.858, 0.258, 6.51], [0.683, 7.931, 6.162], [0.767, 7.976, 7.792], [7.593, 1.358, 13.274], [5.648, 7.048, 6.416], [1.409, 3.101, 6.575], [4.794, 6.446, 12.766], [6.904, 7.275, 5.364], [3.167, 4.376, 14.686], [5.832, 0.719, 11.442], [8.52, 2.298, 8.037], [3.771, 5.825, 15.147], [6.382, 5.687, 14.694], [2.857, 6.079, 7.881], [2.294, 8.825, 16.246], [5.118, 7.028, 11.276], [5.044, 6.564, 14.406], [0.3, 5.392, 12.404], [2.03, 8.797, 9.969], [10.346, 3.455, 6.316], [1.143, 9.414, 5.628], [10.458, 9.806, 12.342], [9.48, 9.214, 11.163], [4.306, 6.373, 5.76], [8.108, 4.556, 6.816], [7.948, 8.412, 7.448], [8.141, 2.042, 5.564], [8.103, 10.005, 11.436], [7.328, 2.442, 9.158], [8.531, 5.006, 11.397], [2.222, 6.202, 10.813], [5.428, 0.408, 9.906], [8.178, 8.204, 5.828], [7.417, 0.949, 11.744], [1.36, 10.481, 8.032], [1.685, 6.778, 5.634], [1.676, 1.895, 10.633], [6.277, 9.589, 9.404], [2.656, 10.18, 12.187], [8.206, 0.493, 6.118], [6.148, 6.028, 7.564], [9.991, 4.271, 11.566], [6.993, 0.261, 7.212], [2.609, 4.548, 13.134], [3.202, 9.516, 10.837], [1.627, 2.932, 8.162], [8.802, 3.104, 6.641], [10.038, 9.53, 9.681], [5.395, 8.51, 7.146], [6.852, 3.969, 9.067], [7.94, 2.017, 10.608], [4.61, 6.168, 9.986], [9.749, 0.4, 6.632], [2.838, 5.842, 6.287], [1.62, 3.218, 9.72], [8.183, 6.45, 10.7], [6.73, 6.996, 11.149], [6.639, 9.308, 7.881], [1.596, 1.596, 5.942], [1.846, 5.816, 12.365], [2.412, 4.269, 6.002], [3.866, 0.11, 9.821], [5.908, 1.662, 9.013], [9.667, 7.594, 5.638], [8.064, 9.692, 5.123], [3.136, 5.68, 9.521], [0.899, 9.18, 8.883], [7.376, 5.182, 8.133], [8.267, 6.154, 9.101], [9.965, 2.892, 12.391], [2.999, 4.089, 9.8], [4.722, 6.531, 24.066], [4.392, 8.281, 25.877], [3.243, 10.031, 25.451], [7.2, 4.781, 25.83], [8.803, 9.696, 19.502], [9.645, 8.284, 25.874], [7.243, 10.035, 23.871], [7.22, 3.08, 15.641], [0.579, 1.281, 24.344], [1.2, 3.331, 19.992], [5.836, 4.78, 24.352], [8.676, 8.315, 21.831], [3.246, 3.031, 25.448], [1.948, 4.787, 25.827], [6.29, 6.804, 20.061], [7.249, 6.525, 23.869], [4.466, 3.35, 14.67], [7.539, 10.0, 21.791], [4.719, 3.031, 24.058], [4.718, 10.034, 24.066], [9.97, 6.535, 24.061], [1.947, 1.281, 25.817], [9.644, 4.787, 25.877], [2.101, 9.932, 21.748], [3.585, 6.607, 20.124], [8.499, 6.532, 25.454], [5.834, 1.284, 24.356], [9.642, 1.277, 25.872], [8.498, 3.032, 25.459], [2.098, 3.881, 15.79], [1.994, 3.035, 23.864], [2.12, 3.145, 21.777], [1.666, 3.593, 17.811], [7.249, 3.032, 23.873], [7.263, 10.345, 16.224], [9.97, 3.035, 24.069], [1.032, 6.636, 20.214], [10.148, 8.282, 20.323], [9.964, 10.032, 24.056], [7.203, 8.281, 25.823], [7.266, 10.349, 18.221], [1.994, 10.028, 23.864], [1.998, 6.531, 23.864], [7.683, 3.114, 21.703], [7.509, 6.554, 21.729], [4.388, 1.286, 25.877], [4.736, 8.341, 20.468], [3.246, 6.53, 25.452], [3.743, 2.5, 20.88], [5.162, 1.233, 20.399], [2.302, 6.526, 21.805], [3.331, 4.809, 22.004], [3.577, 3.748, 18.317], [8.56, 1.445, 17.988], [0.585, 4.786, 24.35], [4.393, 8.464, 11.205], [1.951, 8.283, 25.821], [0.8, 4.821, 22.148], [3.38, 8.243, 21.999], [8.497, 10.031, 25.453], [7.2, 1.286, 25.832], [10.202, 4.888, 20.309], [6.083, 8.262, 22.197], [4.39, 4.777, 25.872], [0.583, 8.285, 24.346], [5.832, 8.283, 24.352], [8.703, 4.906, 21.89], [3.766, 10.252, 20.639], [6.205, 4.824, 22.17], [6.077, 1.139, 22.227], [8.893, 6.535, 19.952], [6.301, 9.914, 20.175], [1.558, 8.942, 13.986], [8.33, 9.995, 14.488], [10.058, 1.395, 19.728], [2.024, 7.101, 13.302], [0.458, 9.707, 16.99], [9.026, 3.287, 20.073], [1.048, 1.421, 12.534], [6.467, 3.716, 13.825], [2.18, 6.927, 18.215], [0.814, 8.269, 22.196], [9.303, 2.566, 16.325], [0.695, 1.91, 17.639], [10.167, 8.729, 15.271], [6.392, 2.875, 20.226], [9.771, 0.909, 15.151], [0.305, 8.007, 18.242], [7.359, 6.575, 18.146], [4.569, 9.304, 16.676], [6.347, 8.494, 17.831], [5.592, 1.051, 18.341], [5.386, 3.121, 17.136], [5.09, 8.061, 14.992], [0.96, 9.823, 20.145], [3.77, 8.464, 18.497], [0.324, 4.973, 18.236], [6.113, 4.877, 18.056], [9.223, 7.605, 11.209], [4.828, 4.637, 20.324], [8.612, 1.202, 21.617], [1.215, 1.29, 22.163]]}, "structure_after_r2SCAN": {"cell_angstrom": [10.5, 10.5, 31.0], "elements": "O Si Si O O Si Si O O Si O O O O O O Si Si O O O O O Si O O O O O Si O O Si Si Si O O O O O Si O Si O O Si O Si O O O O O O Si Si Si O Si O Si O O O O O Si Si Si O O O O O Hf O O O O O Hf O Hf O Hf O O O O Hf O O O O O Hf O Hf Hf O Hf O O Hf Hf O O O O Hf O O Hf O O Hf Hf O Hf Hf O Hf Hf O O O Hf O O O O Hf O Hf O O Hf Hf O O O O O O Bi Bi Bi O Bi O Bi Bi Bi O Bi O O O O O Bi Bi O O Bi O O O O O O Bi O O", "tags": "100010010110110111110011000011111010011100101100100110011100101100100111222212212121221211222221122221211212112212211212111111212112211222111111111111111111111111111111111111", "positions_angstrom": [[0.337, 4.092, 10.154], [0.858, 0.258, 6.51], [0.683, 7.931, 6.162], [0.767, 7.976, 7.792], [7.652, 1.291, 13.216], [5.648, 7.048, 6.416], [1.409, 3.101, 6.575], [4.968, 6.422, 12.646], [6.904, 7.275, 5.364], [3.482, 4.33, 14.481], [5.823, 0.713, 11.422], [8.52, 2.298, 8.037], [4.072, 5.765, 15.016], [6.676, 5.675, 14.482], [2.857, 6.079, 7.881], [2.625, 8.814, 16.015], [5.202, 7.04, 11.165], [5.319, 6.527, 14.256], [0.437, 5.391, 12.441], [2.0, 8.818, 10.002], [10.346, 3.455, 6.316], [1.143, 9.414, 5.628], [10.485, 9.874, 12.235], [9.499, 9.242, 11.092], [4.306, 6.373, 5.76], [8.108, 4.556, 6.816], [7.948, 8.412, 7.448], [8.141, 2.042, 5.564], [8.083, 9.952, 11.371], [7.324, 2.438, 9.146], [8.626, 5.072, 11.411], [2.272, 6.211, 10.755], [5.411, 0.421, 9.884], [8.178, 8.204, 5.828], [7.415, 0.898, 11.695], [1.36, 10.481, 8.032], [1.685, 6.778, 5.634], [1.688, 1.895, 10.63], [6.26, 9.602, 9.393], [2.747, 10.167, 12.197], [8.206, 0.493, 6.118], [6.148, 6.028, 7.564], [10.079, 4.32, 11.586], [6.993, 0.261, 7.212], [2.831, 4.533, 12.974], [3.223, 9.513, 10.815], [1.627, 2.932, 8.162], [8.802, 3.104, 6.641], [10.005, 9.558, 9.6], [5.395, 8.51, 7.146], [6.852, 3.969, 9.067], [7.939, 1.992, 10.586], [4.666, 6.141, 9.921], [9.749, 0.4, 6.632], [2.838, 5.842, 6.287], [1.658, 3.214, 9.719], [8.269, 6.481, 10.646], [6.811, 7.068, 11.002], [6.639, 9.308, 7.881], [1.596, 1.596, 5.942], [1.99, 5.799, 12.316], [2.412, 4.269, 6.002], [3.852, 0.12, 9.792], [5.894, 1.676, 8.999], [9.667, 7.594, 5.638], [8.064, 9.692, 5.123], [3.18, 5.66, 9.487], [0.899, 9.18, 8.883], [7.376, 5.182, 8.133], [8.338, 6.12, 9.06], [9.977, 2.947, 12.418], [3.047, 4.07, 9.778], [5.257, 6.519, 23.822], [4.927, 8.268, 25.633], [3.778, 10.019, 25.207], [7.736, 4.769, 25.586], [9.309, 9.606, 19.092], [10.18, 8.272, 25.63], [7.778, 10.022, 23.627], [7.63, 3.145, 15.404], [1.115, 1.269, 24.1], [1.682, 3.334, 19.748], [6.371, 4.768, 24.108], [9.171, 8.326, 21.551], [3.781, 3.018, 25.204], [2.484, 4.774, 25.583], [6.779, 6.818, 19.812], [7.784, 6.513, 23.625], [4.794, 3.332, 14.419], [8.02, 9.99, 21.576], [5.254, 3.019, 23.814], [5.253, 10.022, 23.822], [10.506, 6.522, 23.817], [2.482, 1.269, 25.573], [10.179, 4.774, 25.633], [2.581, 9.914, 21.497], [4.087, 6.617, 19.865], [9.034, 6.519, 25.21], [6.37, 1.271, 24.112], [10.177, 1.265, 25.628], [9.033, 3.02, 25.215], [2.404, 3.789, 15.548], [2.529, 3.023, 23.62], [2.614, 3.139, 21.528], [2.082, 3.59, 17.577], [7.785, 3.02, 23.629], [7.48, 10.417, 16.007], [10.505, 3.023, 23.825], [1.531, 6.596, 19.958], [10.643, 8.251, 20.055], [10.499, 10.019, 23.812], [7.738, 8.269, 25.579], [7.685, 10.355, 17.984], [2.529, 10.016, 23.62], [2.534, 6.519, 23.62], [8.177, 3.103, 21.457], [8.012, 6.544, 21.479], [4.924, 1.274, 25.633], [5.221, 8.351, 20.22], [3.781, 6.518, 25.208], [4.203, 2.504, 20.566], [5.635, 1.235, 20.177], [2.805, 6.514, 21.553], [3.841, 4.798, 21.747], [4.011, 3.869, 18.01], [8.983, 1.435, 17.705], [1.12, 4.773, 24.106], [4.415, 8.444, 11.121], [2.486, 8.271, 25.577], [1.309, 4.804, 21.905], [3.884, 8.23, 21.757], [9.033, 10.018, 25.209], [7.735, 1.273, 25.588], [10.683, 4.877, 20.059], [6.584, 8.261, 21.956], [4.926, 4.765, 25.628], [1.119, 8.273, 24.102], [6.367, 8.27, 24.108], [9.215, 4.896, 21.653], [4.256, 10.251, 20.426], [6.717, 4.832, 21.914], [6.572, 1.135, 21.996], [9.36, 6.508, 19.704], [6.805, 9.917, 19.934], [1.703, 8.896, 13.902], [8.585, 9.956, 14.329], [10.526, 1.398, 19.431], [2.236, 7.057, 13.273], [0.814, 9.687, 16.88], [9.504, 3.265, 19.829], [1.047, 1.433, 12.539], [6.81, 3.715, 13.587], [2.696, 6.929, 17.948], [1.318, 8.243, 21.944], [9.681, 2.591, 16.037], [1.14, 1.895, 17.391], [10.321, 8.701, 15.279], [6.874, 2.873, 20.001], [10.07, 0.915, 14.847], [0.784, 7.935, 18.018], [7.827, 6.6, 17.901], [4.974, 9.35, 16.429], [6.739, 8.499, 17.584], [6.019, 1.075, 18.142], [5.806, 3.138, 16.902], [5.404, 8.029, 14.821], [1.447, 9.797, 19.885], [4.159, 8.536, 18.269], [0.708, 4.926, 17.982], [6.653, 4.849, 17.804], [9.316, 7.623, 11.158], [5.325, 4.649, 20.05], [9.099, 1.169, 21.361], [1.737, 1.277, 21.924]]}, "run_times": ["melt and quench of 2 cells with the learned potential PET-MAD, 64 runs (174 atoms): 2,103 to 5,799 s each on 4 vCPUs (AMD EPYC, Intel Xeon).", "r²SCAN relaxation, 127 runs (174 atoms): 125 to 728 s each on 16 vCPUs (AMD EPYC, Intel Xeon).", "HSE06 single point, 4 runs (174 atoms): 515 to 901 s each on 16 vCPUs (AMD EPYC)."]}